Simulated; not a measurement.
{"formula": "Ti6CBr12", "space_group": "P-1", "property": "Bader charges", "method": {"name": "r²SCAN+U+rVV10 (U = 1.4 eV on Ti), with Bader's analysis of the density", "program": "our DFT code", "known_error": "In our tests on over 100 crystals, our DFT code's and VASP's mean charges of an element differed by 0.01 e in the median, and by about 0.3 e at most, in perchlorates, where our DFT code's match a calculation with all the electrons."}, "notes": ["Sites are numbered by element in the order of the structure's list, and are given only where an element's atoms differ by 0.05 e or more.", "A Bader charge is not an oxidation state: in a salt it's usually smaller, and in an alloy it also counts how the atoms share the space.", "Our own script averages the atoms' charges, and gives any maximum of the density on a bond between two like atoms of a non-metal or metalloid to those atoms.", "The remaining notes are on the crystal's structure and ground state.", "A non-collinear magnetic order, of which none was calculated, may be lower.", "In our tests on five chlorides and bromides, the gap in r²SCAN with a U was up to 1.5 eV too narrow.", "r²SCAN+U+rVV10 can choose the wrong magnetic order, or give one to a crystal that really has none.", "A U can give moments to a compound with one d electron that really has none, as it does the metal SrVO₃, and VO₂, whose ions really pair.", "With a U, an order of the d orbitals can distort a crystal far more than it really does."], "values": {"mean_charges_e": {"Ti": 1.64, "C": -2.19, "Br": -0.64}, "charges_of_unlike_sites_e": {"Ti1": 1.63, "Ti2": 1.68, "Ti3": 1.61, "Br1": -0.67, "Br2": -0.61, "Br3": -0.66, "Br4": -0.68, "Br5": -0.62, "Br6": -0.59}, "mean_basin_volumes_Å3": {"Ti": 10.5, "C": 15.5, "Br": 32.0}}, "structure": {"cell": {"a": 8.209, "b": 8.254, "c": 8.261, "alpha": 107.43, "beta": 107.51, "gamma": 106.74}, "sites": [["Ti", "2i", 0.0284, 0.0913, 0.2823], ["Ti", "2i", 0.1007, 0.2875, 0.033], ["Ti", "2i", 0.3046, 0.0408, 0.1015], ["C", "1a", 0, 0, 0], ["Br", "2i", 0.0793, 0.2282, 0.6949], ["Br", "2i", 0.1432, 0.4431, 0.3692], ["Br", "2i", 0.2213, 0.6951, 0.0776], ["Br", "2i", 0.3136, 0.9228, 0.7737], ["Br", "2i", 0.373, 0.1467, 0.4474], ["Br", "2i", 0.4486, 0.3779, 0.1456]], "relaxed_in": "r²SCAN+U+rVV10 (U = 1.4 eV on Ti)", "starting_structure": "a guess, made by putting other elements into another crystal's structure, and relaxing or resizing it with learned potentials"}, "ground_state": {"method": "r²SCAN+U+rVV10", "program": "our DFT code", "energy_above_hull_meV_per_atom": 116, "magnetic_order": "antiferromagnetic"}, "notes_on_the_results": {"notes": ["The remaining notes are on the crystal's structure and ground state.", "The crystal's relaxation began in space group R-3 with 19 atoms in the primitive cell, and didn't keep that symmetry."]}, "run_times": {"this_property": ["Our DFT code, r²SCAN+U+rVV10 single point with Bader charges (19 atoms, 96 k-points, spin-polarised): 3.0 min on 16 vCPUs (Intel Xeon)."]}}